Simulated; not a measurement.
{"formula": "ScV3O9", "space_group": "C2/c", "property": "orbital make-up of the electronic states", "method": {"name": "r²SCAN, with Löwdin's projections of the states", "program": "our DFT code", "known_error": "In our tests on 61 crystals, our DFT code and VASP agreed within 0.05 eV on a centre and 1 point on a share nine times in ten, but another choice of orbitals often changes a share by 10 to 60% of itself, and typically moves a centre by 0.1 eV, or by 0.3 for an early metal's d and 0.7 for a metal's p."}, "notes": ["Our DFT code projects the states on free atoms' orbitals, made orthogonal by Löwdin's method, and our own script averages over energy, so counts and shares are approximate.", "A shell's centre is the mean energy of the middle 80% of its filled states, over all its element's atoms, and its marks are the means around their 10% and 90% points. Its count includes its share of the bonds, so a formally empty shell has one too.", "What a shell has below the lowest energy that is counted, as in the 2s bands of N, O and F, is left out, so its count can be short.", "Energies are from the valence-band top, and states are counted down to −12 eV. A shell may have gaps between its marks, so its centre is a mean and needn't be a level. Weight in a distant band can pull a mark far out, and the centre too.", "The shares of the highest filled and the lowest empty state are means over any states that are degenerate with them. Those within 0.3 eV can differ, since a flatter band nearby can outweigh that state.", "The rest of the states lies in shells that aren't named, such as most elements' outer s, or in no orbital, as between the atoms. Most metals' empty p shells aren't projected on, so their neighbours' counts and shares take in part of that weight.", "The d shell of Sc is wide enough to take in part of the neighbours' states, so its weight in the filled states can be too high.", "The remaining notes are on the crystal's structure and ground state.", "In our tests on thirteen oxides of pentavalent V, the gap in r²SCAN was from 13% narrower than the measured one to 30% wider, and more often wider."], "structure": {"cell": {"a": 14.39, "b": 7.134, "c": 10.293, "beta": 125.99}, "sites": [["Sc", "4c", 0.25, 0.25, 0], ["V", "4e", 0, 0.4683, 0.25], ["V", "8f", 0.1172, 0.1023, 0.1774], ["O", "4a", 0, 0, 0], ["O", "8f", 0.0698, 0.3236, 0.1935], ["O", "8f", 0.0976, 0.3986, 0.9019], ["O", "8f", 0.1575, 0.0309, 0.8341], ["O", "8f", 0.2251, 0.1281, 0.1627]], "relaxed_in": "r²SCAN", "starting_structure": "a calculated one from the Alexandria database"}, "values": {"filled_shells": {"Sc 3d": {"electrons_per_atom": 1.1, "centre_eV": -2.5, "lower_mark_eV": -3.5, "upper_mark_eV": -0.8}, "V 3d": {"electrons_per_atom": 2.9, "centre_eV": -3.07, "lower_mark_eV": -4.2, "upper_mark_eV": -1.7}, "O 2p": {"electrons_per_atom": 4.8, "centre_eV": -1.97, "lower_mark_eV": -3.8, "upper_mark_eV": -0.3}}, "shares_within_0.3_eV_of_the_valence_band_top_percent": {"O 2p": 97, "V 3d": 1, "the rest": 1}, "shares_within_0.3_eV_of_the_conduction_band_bottom_percent": {"V 3d": 75, "O 2p": 18, "Sc 3d": 4, "the rest": 3}, "shares_of_the_highest_filled_state_percent": {"O 2p": 98, "V 3d": 1, "the rest": 1}, "shares_of_the_lowest_empty_state_percent": {"V 3d": 76, "O 2p": 15, "Sc 3d": 7, "the rest": 2}}, "ground_state": {"method": "r²SCAN", "program": "our DFT code", "energy_above_hull_meV_per_atom": 0, "magnetic_order": "none"}, "run_times": {"this_property": ["Our DFT code, r²SCAN single point with density of states (26 atoms, 4×4×4 k-mesh, 9×9×9 k-mesh for the density of states): 80 s on 16 vCPUs (AMD EPYC)."]}}